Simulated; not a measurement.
{"formula": "Eu6OsO12", "space_group": "R-3", "property": "Mössbauer parameters", "of": {"nucleus": "151Eu"}, "method": {"name": "r²SCAN", "program": "dft", "known_error": "In our tests its isomer shifts missed 26 measured ones by 1.3 mm/s on average, of a range of 14."}, "notes": ["The parameters are for atoms at rest. Velocities are for the γ ray of 21.54 keV. The coupling is eQVzz, for the ground level's tabulated quadrupole moment Q of +903 mb (Stone, IAEA, INDC(NDS)-0833, 2021).", "The isomer shift is against EuF₃, from the density at the nucleus by a straight line that is fitted to the measured shifts of 26 sites. It spreads the shifts of Eu(II) about half as widely again as they are measured. For Eu(III) it has held only in oxides and a fluoride. Beside Cl and Br, r²SCAN left that ion partly divalent, and its shift 4 mm/s too low. We haven't compared this nucleus's calculated couplings with measured ones.", "Spin–orbit coupling is left out, which can move the gradients at and beside Eu and Os. In our tests it moved some heavy elements' by next to nothing, and Bi's in Bi₂Se₃ by over half.", "The gradients are those of the magnetic state, whose order, uneven filling of the orbitals or slight distortion can give a site a gradient or an asymmetry that the structure's symmetry forbids.", "In a metal, Eu that is really trivalent or of intermediate valence can come out too nearly divalent, with a shift that is several mm/s too low.", "The remaining notes are on the crystal's structure and ground state.", "r²SCAN can make the volume of a compound of divalent Eu 5% too small. It also binds trivalent Eu too weakly, by about 0.6 eV for each Eu atom beyond its usual error, in our test against measurement.", "The magnetic orders were compared without spin–orbit coupling, which is strong on Os, and can change which is lowest.", "r²SCAN can give a metal moments that are too large, or that the real one lacks, and can choose the wrong order."], "caution": "The crystal's structure or ground state is in some doubt; see the notes after the results.", "structure": {"cell": {"a": 9.911, "c": 9.565}, "sites": [["Eu", "18f", 0.0464, 0.2563, 0.6498], ["Os", "3a", 0, 0, 0], ["O", "18f", 0.0334, 0.2261, 0.402], ["O", "18f", 0.0432, 0.1823, 0.8923]], "relaxed_in": "r²SCAN", "starting_structure": "a guess, made by putting other elements into another crystal's structure, and relaxing or resizing it with learned potentials"}, "values": {"sites": {"Eu": {"isomer_shift_mm_per_s": 0.8, "quadrupole_coupling_mm_per_s": null}}}, "ground_state": {"method": "r²SCAN", "program": "dft", "energy_above_hull_meV_per_atom": 0, "magnetic_order": "ferromagnetic", "kind_of_order_is_decided_in_this_method": false}, "notes_on_the_results": {"notes": ["At Eu the calculation gives a quadrupole coupling eQVzz of −15.30 mm/s, from Vzz = −12.2 at 27° to its shortest bond (to O) and η = 0.71, with Vzz in 10²¹ V/m².", "No quadrupole coupling is given as a value, since the f shell isn't half full, and this calculation can't be relied on for which of its orbitals are filled.", "No hyperfine field is given, since in our tests at Eu and Gd its contact part was 3 to 8 times the whole measured field.", "The remaining notes are on the crystal's structure and ground state.", "Its Eu has a moment of about 6 μB, which marks it as trivalent, or nearly so. The real trivalent ion has no moment in its ground state, since its orbital moment, which is left out here, cancels its spin. r²SCAN also puts its one empty majority-spin 4f level at or just above the Fermi level, which closes any real gap or makes it far too narrow.", "The magnetic order is undecided, since the lowest states are too close to rank with confidence.", "The Os ions lie on a symmetry axis and, by a rough count from the net moment, may have their d level partly filled, and no run started from a Jahn–Teller distortion that alternates from ion to ion. So r²SCAN could have missed a gap that needs such a distortion, or an order of the orbitals or charges.", "r²SCAN puts europium's filled 4f states too high, which often closes a gap, and then makes its magnetic order unreliable. In that functional the crystal's electrons nearly fill whole bands, so the real one may well be a semiconductor.", "Spin–orbit coupling takes the ground state's density of states at the Fermi level from 0.71 to 0.53 per eV per atom. So large a change may come from a sharp peak, and is then unreliable."]}, "run_times": {"this_property": ["r²SCAN single point with electric field gradients, 2 runs (19 atoms, spin-polarised): 96 s (325 k-points) and 97 s (800 k-points) on 16 vCPUs."]}}